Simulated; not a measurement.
{"material": "amorphous BaHfO₃ on Ge", "family": "amorphous insulators on silicon, germanium and other cubic channels", "design": {"channel": "Ge", "host": "Ba", "guest": "Hf", "share": 0.5, "nitrogen": 0}, "what": "one cell of amorphous BaHfO₃", "formula": "Ba19Hf19O57", "method": "Quenched from the melt with the learned potential PET-MAD, which also gave the vibrations, and relaxed with its cell in r²SCAN (our DFT code). The gap with vibrations is from one snapshot, so its difference from the gap at rest is noisy. A gap is at Γ. It passes over one filled level for every 20 anions, and up to as many empty ones that are spread over fewer than ten atoms. The optical permittivity is from r²SCAN in VASP.", "check_against_measurements": {"summary": "This method failed its check, against internal photoemission from one group on 12 channels and photoemission from seven groups on silicon. Between channels, a change in the insulator's conduction edge over the channel's valence edge was 0.68 eV off (root mean square), where 0.5 was allowed and predicting no change gives 0.70. A change of insulator was 0.69 eV off for electrons, against 0.64, and 0.87 for holes, against 0.92. Without silica, both were about twice as far off as predicting no change. Against internal photoemission, the conduction edges of insulators other than silica lay 0.5 eV too low on silicon, on average, and 0.5 eV too high on germanium. Barriers for holes were 0.7 eV too high on average, and Al₂O₃'s and HfO₂'s on silicon 0.9 to 2.3 eV too high. Nine of the alloy channels weren't compared, SiGe among them. The channel's gap, which the barrier for electrons subtracts, is unchecked, as are the density, the permittivity and the bonds.", "properties": {}}, "caveats": ["By our own rule, a cell is partly crystallised if its cations' strongest Bragg peak is over half a perfect crystal's. Glassy ones have 0.15 to 0.4 of it, and some lie between.", "The hybrid's gaps of these glasses can miss those of real films by about 2 eV either way. Silica's is 9.9 eV against a measured 8.9 (Afanas'ev and Stesmans, 2000)."], "quench_ps": 13.8, "partly_crystallised": false, "density_g_cm3": 6.775, "optical_permittivity_zz": 3.553, "gap_ev": {"r2scan": 3.817, "hse06": 4.731, "dielectric_dependent_pbe0": 5.742, "dielectric_dependent_pbe0_with_vibrations": 5.601}, "cations": {"Ba": {"anions_around": 6.105, "median_bond_angstrom": 2.718}, "Hf": {"anions_around": 5.789, "median_bond_angstrom": 2.094}}, "largest_force_left_ev_angstrom": 0.048, "structure_from_learned_potential": {"lattice_angstrom": [[12.01, 0.0, 0.0], [0.0, 12.01, 0.0], [0.0, 0.0, 12.01]], "sites_fractional": [["Ba", 0.8618, 0.2217, 0.3493], ["O", 0.3236, 0.6585, 0.5419], ["Ba", 0.9783, 0.9142, 0.9038], ["Ba", 0.1793, 0.2547, 0.4156], ["O", 0.7197, 0.8466, 0.6163], ["Ba", 0.4244, 0.4336, 0.9674], ["Ba", 0.1715, 0.5432, 0.9108], ["O", 0.0593, 0.8964, 0.6004], ["O", 0.9824, 0.3797, 0.4384], ["Hf", 0.4623, 0.9289, 0.7694], ["O", 0.4978, 0.5631, 0.1467], ["O", 0.5863, 0.9745, 0.4123], ["O", 0.8943, 0.8351, 0.4431], ["Hf", 0.2676, 0.8373, 0.9318], ["O", 0.6111, 0.0175, 0.0747], ["Ba", 0.0016, 0.2676, 0.8798], ["O", 0.0692, 0.2696, 0.2241], ["Ba", 0.0768, 0.0701, 0.1508], ["O", 0.6234, 0.9972, 0.7507], ["O", 0.31, 0.8375, 0.7667], ["O", 0.3285, 0.4575, 0.7766], ["Hf", 0.7075, 0.346, 0.9448], ["O", 0.0461, 0.4209, 0.0237], ["Hf", 0.2206, 0.5712, 0.451], ["Ba", 0.0666, 0.6898, 0.6733], ["Hf", 0.8916, 0.9106, 0.5993], ["O", 0.2233, 0.4486, 0.323], ["Hf", 0.5971, 0.4282, 0.2125], ["O", 0.4615, 0.2105, 0.9361], ["O", 0.5545, 0.7882, 0.8132], ["O", 0.7984, 0.0428, 0.5449], ["Hf", 0.7206, 0.8223, 0.7928], ["O", 0.1008, 0.2483, 0.6203], ["O", 0.6843, 0.3488, 0.323], ["Ba", 0.4999, 0.2487, 0.728], ["O", 0.4068, 0.9488, 0.9376], ["O", 0.7661, 0.0485, 0.2607], ["O", 0.8596, 0.2974, 0.6495], ["Hf", 0.1021, 0.4224, 0.1784], ["Hf", 0.3168, 0.1095, 0.9128], ["O", 0.1178, 0.7516, 0.93], ["O", 0.7423, 0.1914, 0.8459], ["Ba", 0.4639, 0.7791, 0.4218], ["O", 0.6344, 0.1611, 0.5928], ["O", 0.9837, 0.0334, 0.3382], ["Ba", 0.1761, 0.0533, 0.678], ["O", 0.3385, 0.2763, 0.5843], ["O", 0.1722, 0.4577, 0.5627], ["Hf", 0.8674, 0.9145, 0.2972], ["O", 0.9765, 0.8517, 0.1913], ["O", 0.2331, 0.2374, 0.8334], ["O", 0.8409, 0.4166, 0.8897], ["Ba", 0.4107, 0.6498, 0.7303], ["O", 0.4705, 0.8715, 0.2227], ["O", 0.75, 0.6768, 0.8672], ["O", 0.0003, 0.547, 0.2128], ["O", 0.092, 0.6664, 0.4442], ["Ba", 0.8708, 0.5736, 0.0284], ["O", 0.1813, 0.007, 0.9014], ["Hf", 0.2316, 0.3485, 0.6928], ["O", 0.924, 0.5441, 0.6067], ["O", 0.6009, 0.4107, 0.8425], ["O", 0.4928, 0.3214, 0.1481], ["O", 0.3054, 0.6588, 0.3095], ["Hf", 0.5152, 0.1664, 0.0881], ["Hf", 0.79, 0.1537, 0.6818], ["O", 0.4702, 0.4485, 0.3354], ["Ba", 0.5445, 0.7632, 0.0399], ["Hf", 0.7452, 0.075, 0.9765], ["O", 0.9118, 0.0484, 0.7259], ["Ba", 0.9016, 0.5905, 0.3965], ["O", 0.49, 0.0981, 0.2425], ["Ba", 0.5138, 0.2375, 0.4127], ["Ba", 0.1356, 0.7186, 0.1618], ["O", 0.3355, 0.117, 0.0859], ["O", 0.8907, 0.8079, 0.7348], ["Ba", 0.1216, 0.8796, 0.4064], ["O", 0.0816, 0.4268, 0.7564], ["O", 0.479, 0.9044, 0.6018], ["O", 0.701, 0.4531, 0.0785], ["O", 0.7173, 0.8329, 0.2463], ["O", 0.6768, 0.2181, 0.054], ["O", 0.2477, 0.8897, 0.1052], ["Hf", 0.6208, 0.9688, 0.2476], ["O", 0.35, 0.6942, 0.9536], ["O", 0.2528, 0.4858, 0.1097], ["O", 0.7624, 0.9177, 0.9211], ["Hf", 0.3513, 0.9867, 0.1956], ["Hf", 0.9973, 0.3912, 0.6001], ["Ba", 0.7545, 0.5254, 0.7256], ["O", 0.2585, 0.0218, 0.3214], ["Hf", 0.3598, 0.5238, 0.2374], ["O", 0.3788, 0.0755, 0.7585], ["O", 0.9, 0.0933, 0.0147], ["Hf", 0.6287, 0.9841, 0.5724]]}, "structure_after_r2scan": {"lattice_angstrom": [[12.075, 0.015, 0.073], [0.015, 11.35, 0.12], [0.073, 0.12, 12.365]], "sites_fractional": [["Ba", 0.8576, 0.2199, 0.3161], ["O", 0.3495, 0.6278, 0.5209], ["Ba", 0.9651, 0.8857, 0.9167], ["Ba", 0.1541, 0.2284, 0.4316], ["O", 0.7092, 0.8467, 0.6187], ["Ba", 0.4487, 0.4916, 0.958], ["Ba", 0.1634, 0.5173, 0.9177], ["O", 0.0479, 0.9063, 0.5923], ["O", 0.9579, 0.3357, 0.4541], ["Hf", 0.4687, 0.9399, 0.7735], ["O", 0.5191, 0.584, 0.1852], ["O", 0.6062, 0.0277, 0.4078], ["O", 0.8817, 0.8306, 0.4383], ["Hf", 0.2714, 0.8392, 0.9362], ["O", 0.5837, 0.0343, 0.0836], ["Ba", 0.9934, 0.246, 0.8715], ["O", 0.0624, 0.255, 0.2521], ["Ba", 0.0851, 0.0819, 0.1299], ["O", 0.6296, 0.0126, 0.7505], ["O", 0.3161, 0.8423, 0.771], ["O", 0.3163, 0.4747, 0.7645], ["Hf", 0.7082, 0.359, 0.9405], ["O", 0.1044, 0.3226, 0.032], ["Hf", 0.2375, 0.5519, 0.436], ["Ba", 0.0716, 0.6646, 0.648], ["Hf", 0.8802, 0.8985, 0.595], ["O", 0.2521, 0.4048, 0.3256], ["Hf", 0.6187, 0.4358, 0.1926], ["O", 0.4565, 0.2354, 0.9347], ["O", 0.5692, 0.794, 0.8128], ["O", 0.7992, 0.0544, 0.563], ["Hf", 0.7304, 0.8519, 0.7993], ["O", 0.0894, 0.2365, 0.6411], ["O", 0.7632, 0.4562, 0.2561], ["Ba", 0.4886, 0.2849, 0.7279], ["O", 0.4097, 0.9573, 0.9348], ["O", 0.7631, 0.0359, 0.2011], ["O", 0.851, 0.2898, 0.6916], ["Hf", 0.1286, 0.3882, 0.172], ["Hf", 0.3151, 0.1265, 0.9112], ["O", 0.128, 0.7434, 0.9447], ["O", 0.7391, 0.1897, 0.8819], ["Ba", 0.509, 0.7095, 0.3666], ["O", 0.6231, 0.174, 0.6052], ["O", 0.9662, 0.0152, 0.3023], ["Ba", 0.1952, 0.0374, 0.6831], ["O", 0.3228, 0.2737, 0.5861], ["O", 0.1547, 0.4513, 0.5488], ["Hf", 0.8518, 0.89, 0.2841], ["O", 0.9365, 0.7824, 0.1956], ["O", 0.2285, 0.2483, 0.8254], ["O", 0.8531, 0.4259, 0.9243], ["Ba", 0.4212, 0.661, 0.7031], ["O", 0.4652, 0.8809, 0.2345], ["O", 0.7778, 0.7189, 0.9007], ["O", 0.0272, 0.5189, 0.1805], ["O", 0.113, 0.6587, 0.4161], ["Ba", 0.8485, 0.5967, 0.0738], ["O", 0.1822, 0.0106, 0.9024], ["Hf", 0.2174, 0.3566, 0.6869], ["O", 0.9171, 0.5365, 0.5855], ["O", 0.621, 0.4299, 0.8233], ["O", 0.4658, 0.3581, 0.1324], ["O", 0.322, 0.6274, 0.3004], ["Hf", 0.4957, 0.1928, 0.0871], ["Hf", 0.7611, 0.1409, 0.7098], ["O", 0.5117, 0.4125, 0.3296], ["Ba", 0.5579, 0.7926, 0.0324], ["Hf", 0.7483, 0.0819, 0.0261], ["O", 0.8552, 0.9993, 0.7544], ["Ba", 0.9126, 0.5654, 0.3783], ["O", 0.4736, 0.1201, 0.2445], ["Ba", 0.4716, 0.2225, 0.433], ["Ba", 0.1583, 0.7002, 0.171], ["O", 0.3286, 0.1296, 0.0829], ["O", 0.8863, 0.7751, 0.7179], ["Ba", 0.1063, 0.8838, 0.4019], ["O", 0.0666, 0.4428, 0.7473], ["O", 0.4769, 0.9264, 0.6076], ["O", 0.657, 0.492, 0.0401], ["O", 0.6862, 0.8305, 0.2737], ["O", 0.6663, 0.2574, 0.0865], ["O", 0.2506, 0.8937, 0.1067], ["Hf", 0.6048, 0.9861, 0.2508], ["O", 0.3655, 0.6984, 0.9621], ["O", 0.267, 0.4867, 0.1124], ["O", 0.7364, 0.9369, 0.9463], ["Hf", 0.344, 0.9974, 0.2001], ["Hf", 0.9748, 0.3707, 0.6068], ["Ba", 0.7918, 0.561, 0.7514], ["O", 0.2469, 0.0329, 0.3191], ["Hf", 0.3799, 0.48, 0.233], ["O", 0.3857, 0.0931, 0.7648], ["O", 0.9114, 0.086, 0.0179], ["Hf", 0.6252, 0.9937, 0.5669]]}, "run_times": ["r²SCAN and HSE06 on the channel's crystal in our DFT code (8 atoms): 44 s on 16 vCPUs (Intel Xeon).", "melt, quench and vibrations of the glass with PET-MAD, 6 runs (95 atoms): 847 to 1,868 s each on 4 vCPUs (AMD EPYC, Intel Xeon).", "r²SCAN relaxation of the glass in our DFT code, 6 runs (95 atoms): 130 to 1,600 s each on 16 vCPUs (AMD EPYC, Intel Xeon).", "levels of the glass in our DFT code, once with HSE06 and twice with dielectric-dependent PBE0, 6 runs (95 atoms): 449 to 1,434 s each on 16 vCPUs (AMD EPYC, Intel Xeon).", "melt and quench of the insulator on the channel with PET-MAD, 10 runs (219 atoms): 975 to 1,292 s each on 16 vCPUs (AMD EPYC).", "r²SCAN relaxation of the stack in our DFT code, 10 runs (219 atoms): 273 to 597 s each on 16 vCPUs (AMD EPYC)."]}